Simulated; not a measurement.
{"film": "amorphous In–Ga–Zn oxide (In:Ga:Zn = 2:1:2)", "defect": "one added H", "method": "Plane-wave PAW DFT in VASP 6.6.1, with the potentials In_d, Ga_d_GW, Zn, O and H, at 450 eV, in a periodic amorphous cell of about 72 metal atoms, made self-consistent at the one k-point (¼, ¼, ¼). Each run begins with a rough one in PBEsol, which in a charged cell gives a BRMIX warning, as it starts from neutral atoms. Every run is a single point at a structure that r²SCAN relaxed in our DFT code, in a cell that a learned potential had quenched. A defect's structure is a minimum from a search about one site. It needn't be the lowest there, nor its charge the stable one. The cell has one defect for about 100 O, and a uniform background cancels any charge. Its O are matched to the perfect film's by the least movement, which also names any vacant site, and a distance from the defect is from the nearest of that site and its H. r²SCAN and LAK are meta-GGAs, and HSE06 is a screened hybrid. A shift is a core electron's binding energy, as XPS sees it, less its element's mean in the perfect cell. An initial-state shift has no hole, and is that of the depth of r²SCAN's 1s level, for the metals too. A shift with the hole comes from the cost in total energy of taking an electron from one atom's O 1s, In 3d, Ga 2p or Zn 2p shell and out of the cell, while the valence electrons relax, without spin, and the atoms and the other core electrons are held. That cost less the 1s level's depth is set against its mean over eight O, or two atoms of that metal, drawn at random from the perfect cell, and the difference is added to the initial-state shift. A defect's cell is aligned with the perfect one on the levels of the half of the atoms that lie furthest from the defect. The atoms described are any hydroxyl's O, the nearest metal to any H on metal and, where electrons are trapped, the nearby metal or pair of metals whose spheres gain most s electrons in r²SCAN. Beside an H, those must also match the metals that hold the electrons in our DFT code. If that leaves no O or no metal, the most changed one is added, which is that within 4 Å whose 1s level the defect moves most, up or down. In, Ga and Zn count as bonded to O within 2.65, 2.35 and 2.5 Å, and to H within 2.45, 2.2 and 2.25, and H to O within 1.3.", "film's_making": "The film is modelled by 7 cubic, periodic and stoichiometric cells of 161 atoms, with no surface and no hydrogen of their own. A learned potential cooled each from a melt, at 10 K/ps from 1,900 to 700 K, at no pressure. 1 more of this film's cells was dropped for beginning to crystallise. r²SCAN relaxed the cells to zero pressure, though a cube keeps a shear stress of about 1 GPa, and aged them: it put a vacancy (neutral, and +2) or a proton at each O, or a hydride beside each metal atom, relaxed, undid that and relaxed again, and kept any form that was over 0.04 eV lower with no O–O or metal–metal bond. A wider search can still find lower ones. A sputtered or ALD film isn't made so, and its structure may differ.", "known_errors": "An initial-state shift can have the wrong sign beside a defect: in our first 450 or so defects, r²SCAN's hole added 0.4 to 1.0 eV at a hydroxyl, and took 0.3 to 1.0 eV from a metal with trapped electrons, 0.2 ± 0.1 from a hydride's metal and 0.1 ± 0.2 from an O beside a vacancy. Beside a charged defect that was alone, with no free carriers, the shifts would be roughly 0.2 eV higher for each positive charge and lower for each negative one, which can be 100% of them, and that isn't added. The few drawn atoms leave the zero of the shifts with a hole unsure by about 0.04 eV, or 8% of a shift of 0.5 eV. In five defects' cells, a cutoff of 600 eV or four k-points moved r²SCAN's shifts by at most 0.01 eV, or 2% of their mean size. Between gases, such shifts were within about 5% of those of PySCF with all electrons, though each metal had only two or three gases. No larger cell was tried, and no second code has repeated a film.", "lab_check": "Against hydroxyls' measured O 1s shifts in eight crystalline hydroxides and oxyhydroxides, r²SCAN's were 14% (0.16 eV) off on average, mostly too small, which passes our bar of 25%. LAK's and HSE06's were 12% off. In amorphous InGaZnO₄, ZnGa₂O₄ and ZnAl₂O₄, seven separations of O 1s from a metal's line, less the same in that metal's own oxide, were 92% (0.23 eV) off in r²SCAN, which misses that bar, though the sources themselves scatter by 0.1 to 0.3 eV. The shifts of metal–metal bonds in GaSe and InSe had the right sign and were 33% too small, but are too few for a test. No shift at a vacancy or a hydride was checked.", "series": "XPS shifts: added H atoms in amorphous In–Ga–Zn oxide (In:Ga:Zn = 2:1:2)", "cell": {"name": "cell 2, site 87", "atoms_with_no_defect": "In28 Ga14 Zn28 O91", "side_Å": 12.71, "film's_density_g/cm³": 6.03}, "charge": "+1", "hydrogen_is": "a hydroxyl", "atoms_within_4_Å_of_the_defect_or_described_below,_by_their_numbers_in_this_cell,_xyz_in_Å": "H 161: 0.00 0.00 0.00; O 157: 0.05 0.94 -0.32; O 103: -0.10 -1.56 0.84; Zn 67: 1.80 1.58 0.15; In 2: 0.35 0.47 -2.43; Ga 35: 1.46 -0.95 1.82; Ga 36: -1.30 1.36 1.67; O 140: -0.02 0.31 2.51; Zn 59: -2.23 -1.15 -0.52; O 89: -0.89 -1.28 -2.07; O 94: -2.56 0.59 0.57; O 87: 2.74 -0.04 0.80; Zn 44: -1.24 -1.46 2.50; O 136: 2.23 -0.35 -2.26; In 11: 0.71 -3.30 0.10; Zn 62: -2.85 1.69 -1.19; O 156: -0.85 3.12 1.48; O 115: -1.49 1.40 -2.93; O 114: -2.34 -2.95 0.13; In 22: 3.53 -1.12 -0.79; O 105: 2.05 -2.70 1.88; O 148: -3.47 -0.21 -1.81; O 141: 2.96 2.36 -1.14; O 108: 2.48 -2.95 -0.96", "about_this_form": ["A wider search in r²SCAN has since found a lower form at this site and charge."], "atoms": [{"line": "O 1s of atom 157", "is": "a hydroxyl's O", "neighbours_(and_how_many_O_each_metal_has)": "Zn at 1.92 Å (4 O), In at 2.18 Å (5 O); H at 0.990 Å", "from_the_defect_Å": 0.99, "in_the_perfect_film": "Ga at 1.86 Å (4 O), Zn at 1.88 Å (4 O), In at 2.10 Å (5 O)", "moved_from_there_Å": 0.49, "initial-state_shift_in_r²SCAN_eV": 0.88, "of_which_the_change_from_the_perfect_film_eV": 0.96, "shift_with_the_hole_eV": {"r²SCAN": 1.56, "LAK": 1.71, "HSE06": 1.59}}, {"line": "Zn 2p of atom 67", "is": "the most changed metal within 4 Å", "neighbours": "O at 1.91, 1.92, 1.95 and 1.98 Å; nearest metal Zn at 2.81 Å", "from_the_defect_Å": 2.4, "in_the_perfect_film": "O at 1.88, 1.92, 1.96 and 1.97 Å; nearest metal Zn at 2.76 Å", "moved_from_there_Å": 0.07, "initial-state_shift_in_r²SCAN_eV": 0.1, "of_which_the_change_from_the_perfect_film_eV": 0.3, "shift_with_the_hole_eV": {"r²SCAN": 0.05, "LAK": 0.01, "HSE06": 0.05}}], "other_atoms_within_4_Å": {"columns": "the atom (and its neighbours), its distance from the defect in Å, its initial-state shift in r²SCAN, and the change in that from the perfect film, in eV", "rows": ["O 103 (InGaZn) 1.77 0.26 0.23", "In 2 (5 O) 2.50 -0.02 0.19", "Ga 35 (5 O) 2.52 0.00 0.07", "Ga 36 (4 O) 2.52 0.22 0.24", "O 140 (InGa2Zn) 2.53 0.23 0.04", "Zn 59 (4 O) 2.56 0.05 0.15", "O 89 (In3Zn) 2.59 0.01 0.01", "O 94 (InGaZn2) 2.69 0.29 0.05", "O 87 (InGaZn2) 2.85 0.26 0.02", "Zn 44 (4 O) 3.15 0.60 0.19", "O 136 (In3) 3.20 -0.55 0.01", "In 11 (5 O) 3.38 0.14 0.05", "Zn 62 (5 O) 3.52 0.30 -0.01", "O 156 (InGa2, was InGa3) 3.56 0.21 -0.19", "O 115 (In2GaZn) 3.57 0.32 0.07", "O 114 (InGaZn) 3.77 -0.22 0.12", "In 22 (5 O) 3.79 -0.18 -0.03", "O 105 (In2GaZn) 3.88 -0.61 0.07", "O 148 (In2Zn2) 3.92 -0.26 0.11", "O 141 (InZn3) 3.96 -0.16 0.13", "O 108 (In3Ga) 3.97 0.05 -0.05"]}, "initial-state_shifts_in_r²SCAN_of_the_cell's_90_O_other_than_a_hydroxyl's": {"mean_change_from_the_perfect_film_of_the_13_within_4_Å_eV": 0.05, "greatest_eV": {"here": 0.93, "at_the_same_sites_in_the_perfect_film": 0.9}, "number_over_+0.8_eV": {"here": 1, "at_the_same_sites_in_the_perfect_film": 1}}, "rough_addition_to_the_shifts_beside_the_defect_if_it_were_alone,_with_no_background_or_free_carriers,_as_a_point_charge_in_the_film's_calculated_static_permittivity_eV": 0.2, "mean_seconds_for_one_hole_on_16_vCPUs,_with_the_last_two_starting_from_r²SCAN's_orbitals": {"the start in PBEsol": 263, "r²SCAN": 457, "LAK": 617, "HSE06": 3021}, "run_times": ["r²SCAN ground state, with core levels and field gradients, in VASP, 2 runs (161 to 162 atoms): 639 to 784 s each on 16 vCPUs (AMD EPYC).", "single points with a core hole in r²SCAN, then LAK, then HSE06, in VASP, 2 runs (162 atoms): 3,876 to 4,845 s each on 16 vCPUs (Intel Xeon).", "LAK ground state, with core levels and field gradients, in VASP (162 atoms): 860 s on 16 vCPUs (Intel Xeon).", "HSE06 ground state, with core levels and field gradients, in VASP (162 atoms): 2,219 s on 16 vCPUs (AMD EPYC)."]}